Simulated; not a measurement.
{"formula": "Ba2PtGaO6", "space_group": "R-3m", "property": "magnetocrystalline anisotropy and orbital moments", "method": {"name": "r²SCAN with spin–orbit coupling, by second variation with a local stand-in for r²SCAN's exchange–correlation kernel in the spins' response", "program": "dft", "known_error": "On 20 ferromagnetic metals in our tests, given their measured structures and orders, it had the measured easy direction for 15 and the anisotropy constant within a factor of two for 10, but another order can reverse its sign."}, "notes": ["These values belong to the calculated collinear order, which may well not be the real one, and another order would have others.", "The finest k-mesh has 1,568 points, with 152 empty bands and a smearing of 0.1 eV.", "An element's sites are numbered as they come in the structure.", "The remaining notes are on the crystal's structure and ground state.", "Without a U, r²SCAN can turn an insulating oxide or halide with moments into a metal.", "The magnetic orders were compared without spin–orbit coupling, which is strong on Pt, and can change which is lowest.", "r²SCAN can give a metal moments that are too large, or that the real one lacks, and can choose the wrong order."], "caution": "The crystal's structure or ground state is in some doubt; see the notes after the results.", "values": {"anisotropy_constant_MJ_per_m3": null}, "structure": {"cell": {"a": 5.738, "c": 28.661}, "sites": [["Ba", "6c", 0, 0, 0.1273], ["Ba", "6c", 0, 0, 0.2864], ["Pt", "3a", 0, 0, 0], ["Pt", "3b", 0, 0, 0.5], ["Ga", "6c", 0, 0, 0.4069], ["O", "18h", 0.1519, 0.8481, 0.4552], ["O", "18h", 0.1639, 0.8361, 0.04]], "relaxed_in": "r²SCAN", "starting_structure": "a calculated one from the Alexandria database"}, "ground_state": {"method": "r²SCAN", "program": "dft", "energy_above_hull_meV_per_atom": 40, "magnetic_order": "ferromagnetic"}, "notes_on_the_results": {"notes": ["None of the figures below is given as a value, since it is an oxide or a halide that comes out as a metal, which is often false and then spoils the anisotropy.", "Spin–orbit coupling is added to the collinear state by second variation. In r²SCAN the spin moments within atomic spheres are Pt1 0.32, Pt2 0.29, O1 0.08, O2 0.10 μB. The net spin moment gives μ₀M = 0.09 T.", "The easy axis comes out as c. Spins at right angles to it, along a, cost 16.90 meV per magnetic atom more, so K = 19.87 MJ/m³, to within about 1.83 from the k-points and their smearing.", "Orbital moments within atomic spheres, in second variation, with the spins along c and then along a, and positive where parallel to the atom's spin: Pt1 0.107 and 0.174; Pt2 0.313 and 0.051; O1 0.019 and 0.007; O2 0.016 and 0.018 μB.", "The remaining notes are on the crystal's structure and ground state.", "The Pt ions lie on a symmetry axis and, by a rough count from the net moment, may have their d level partly filled. Uniform strains that split it led to no clearly lower state, but no run started from a Jahn–Teller distortion that alternates from ion to ion. So r²SCAN could have missed a gap that needs such a distortion, or an order of the orbitals or charges."]}, "run_times": {"this_property": ["r²SCAN single point with force-theorem magnetic anisotropy, 2 runs (20 atoms, 196 k-points, spin-polarised): 43 s and 2.5 min (1,568-point k-mesh for the non-self-consistent bands) on 16 vCPUs (AMD EPYC).", "pymatgen, Ewald sums of magnetic dipoles: 1 s on 4 vCPUs (Intel Xeon).", "Together these used 52 vCPU-minutes."]}}